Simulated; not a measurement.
{"formula": "La2Cu2Si", "space_group": "Cmmm", "property": "plasma frequency and Fermi velocity", "method": {"name": "r²SCAN", "program": "The DFT code and BoltzTraP2 26.3.1", "known_error": "In our tests on 28 metals, its plasma frequencies missed the measured ones by 13% in the median and were mostly too high, most of all in the magnets Fe and FeSn, at 1.7 and 2.6 times the measured."}, "notes": ["BoltzTraP2 interpolated the bands from 774 irreducible k-points. The sums over the Fermi surface are at 300 K, without spin–orbit coupling. The plasma frequency is Drude's, unscreened. All electrons are taken to have one mean free path λ, which isn't calculated. Correlations that make electrons heavier are left out."], "structure": {"cell": {"a": 4.14, "b": 13.324, "c": 3.997}, "sites": [["La", "4i", 0, 0.1158, 0], ["Cu", "4j", 0, 0.3026, 0.5], ["Si", "2c", 0.5, 0, 0.5]], "relaxed_in": "r²SCAN", "starting_structure": "a guess, made by putting other elements into a known structure and scaling its cell"}, "values": {"plasma_frequency_eV": 3.29, "rms_fermi_velocity_1e5_m_per_s": 3.92, "resistivity_times_mean_free_path_1e-16_ohm_m2": 19.0, "lowest_plasma_frequency_eV": 3.06, "highest_plasma_frequency_eV": 3.59, "resistivity_times_mean_free_path_along_best_axis_1e-16_ohm_m2": 16.5, "resistivity_times_mean_free_path_along_worst_axis_1e-16_ohm_m2": 21.6}, "ground_state": {"method": "r²SCAN", "program": "dft", "energy_above_hull_meV_per_atom": 103, "magnetic_order": "none"}, "notes_on_the_results": {"notes": ["The plasma frequency is 3.59 eV along a, 3.20 along c and 3.06 along b, with a root mean square of 3.29. On their own k-mesh, these sums have 0.60 states per eV and atom at the Fermi level.", "The resistivity times λ is 16.5 × 10⁻¹⁶ Ω m² along a, 19.6 along c and 21.6 along b, with a harmonic mean of 19.0.", "The remaining notes are on the crystal's structure and ground state.", "Another structure of this formula, one from Alexandria in space group C2/m, lies 42 meV per atom below the crystal."]}, "run_times": {"this_property": ["r²SCAN single point with band energies, 4 runs (5 atoms, 400 k-points): from 11 s (bands at 132 k-points) to 24 s (bands at 320 k-points) on 4 vCPUs (AMD EPYC), summing to 74 s.", "r²SCAN single point with band energies (5 atoms, 400 k-points, bands at 774 k-points): 9 s on 16 vCPUs (AMD EPYC).", "BoltzTraP2, band interpolation and Boltzmann transport, 3 runs (5 atoms, 5 bands): from 4 s (132 irreducible k-points) to 7 s (774 irreducible k-points) on 4 vCPUs (AMD EPYC), summing to 15 s.", "Together these used 8.3 vCPU-minutes."]}}